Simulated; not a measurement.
{"formula": "K3PdH3", "space_group": "P4_2/mnm", "property": "orbital make-up of the electronic states", "method": {"name": "r²SCAN, with Löwdin's projections of the states", "program": "our DFT code", "known_error": "In our tests on 61 crystals, our DFT code and VASP agreed within 0.05 eV on a centre and 1 point on a share nine times in ten, but another choice of orbitals often changes a share by 10 to 60% of itself, and typically moves a centre by 0.1 eV, or by 0.3 for an early metal's d and 0.7 for a metal's p."}, "notes": ["Our DFT code projects the states on free atoms' orbitals, made orthogonal by Löwdin's method, and our own script averages over energy, so counts and shares are approximate.", "A shell's centre is the mean energy of the middle 80% of its filled states, over all its element's atoms, and its marks are the means around their 10% and 90% points. Its count includes its share of the bonds, so a formally empty shell has one too.", "Energies are from the valence-band top, and states are counted down to −12 eV, or −17 for K 3p. A shell may have gaps between its marks, so its centre is a mean and needn't be a level. Weight in a distant band can pull a mark far out, and the centre too.", "The shares of the highest filled and the lowest empty state are means over any states that are degenerate with them. Those within 0.3 eV can differ, since a flatter band nearby can outweigh that state.", "The remaining notes are on the crystal's structure and ground state.", "The gap in r²SCAN is typically 20 to 30% too narrow, by our tests."], "caution": "Some of these results are doubtful; see the notes after them.", "structure": {"cell": {"a": 10.744, "c": 10.26}, "sites": [["K", "4f", 0.2063, 0.2063, 0], ["K", "4g", 0.2045, 0.7955, 0], ["K", "16k", -0.0042, 0.2502, 0.2899], ["Pd", "2a", 0, 0, 0], ["Pd", "2b", 0, 0, 0.5], ["Pd", "4c", 0, 0.5, 0], ["H", "4e", 0, 0, 0.1636], ["H", "4f", 0.3897, 0.3897, 0], ["H", "8i", -0.0005, 0.3451, 0], ["H", "8j", 0.245, 0.245, 0.2553]], "relaxed_in": "r²SCAN", "starting_structure": "a measured one, of the deuterated compound, from the Crystallography Open Database"}, "values": {"filled_shells": {"K 3p": {"electrons_per_atom": 6.0, "centre_eV": -13.88, "lower_mark_eV": -14.1, "upper_mark_eV": -13.6}, "Pd 4d": {"electrons_per_atom": 9.6, "centre_eV": -0.66, "lower_mark_eV": -2.1, "upper_mark_eV": -0.4}, "H 1s": {"electrons_per_atom": 1.4, "centre_eV": -2.07, "lower_mark_eV": -4.4, "upper_mark_eV": -1.0}}, "shares_within_0.3_eV_of_the_valence_band_top_percent": {"Pd 4d": 51, "H 1s": 10, "the rest": 39}, "shares_within_0.3_eV_of_the_conduction_band_bottom_percent": {"H 1s": 7, "Pd 4d": 1, "the rest": 92}, "shares_of_the_highest_filled_state_percent": {"Pd 4d": 50, "H 1s": 16, "the rest": 34}, "shares_of_the_lowest_empty_state_percent": {"the rest": 100}}, "ground_state": {"method": "r²SCAN", "program": "our DFT code", "energy_above_hull_meV_per_atom": 12, "magnetic_order": "none"}, "notes_on_the_results": {"notes": ["The highest energy at which K 3p holds most of the states is −13.55 eV, and the next band begins 8.85 eV above that.", "The rest of the states lies in shells that aren't named, such as most elements' outer s, or in no orbital, as between the atoms. At the conduction-band bottom it is so large that the named shells are a poor description. Most metals' empty p shells aren't projected on, so their neighbours' counts and shares take in part of that weight."]}, "run_times": {"this_property": ["Our DFT code, r²SCAN single point with density of states (56 atoms, 3×3×3 k-mesh, 6×6×6 k-mesh for the density of states): 2.4 min on 16 vCPUs (AMD EPYC)."]}}